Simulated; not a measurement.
{"guest": "O", "face": "tetragonal WSi₂(112)", "about": "O on the face and between the atoms under it. That bears on whether it gathers at the face of a growing film of WSi2, or is buried in it. The face was cut from the crystal with a = 3.23, c = 7.86 Å, with Si outermost. Its outer atoms shift off their symmetric places, in patterns that lie within 0.02 eV a cell of one another.", "coverage": "4 O atoms in the cell, or 4.8 on each nm². One goes under the face while the others stay on their sites.", "method": "Plane-wave PAW DFT in VASP 6.6.1, with its usual datasets at 450 eV. rev-vdW-DF2 made the structures, from the proposals of the learned potential PET-MAD. RPBE, BEEF-vdW and r²SCAN+rVV10 are single points on those, with all lengths scaled to each one's own lattice. The face is an ideal one, in a small cell with no other defect, and energies are electronic unless they say otherwise. The slab is W20Si48, 10.4 Å thick with its lowest 20 atoms held, in a cell of 0.83 nm² by 24 Å. Its k-mesh is 3×2 shifted for structures and 4×4 shifted for energies, which are extrapolated from a Gaussian smearing of 0.2 eV, and have a dipole correction. The slab's runs have no spin, and each state was tested for a magnet from one start in rev-vdW-DF2. Against rev-vdW-DF2's, lengths are +0.5% in RPBE, +0.0% in BEEF-vdW, -0.6% in r²SCAN+rVV10. A depth is measured from the surface that a ball of radius 4 Å traces as it rolls over the film's nuclei. An atom is on the face where that is negative, shallow down to 2.15 Å, and deep from there to 4.3 Å.", "search": "PET-MAD relaxed 64 layers on the lone atom's sites, and DFT 3 of them. The layer is the lowest whose atoms all stay apart and on the face. The atom that goes under is PET-MAD's most weakly bound, among those whose removal moves no other by over 0.9 Å, if there are any. PET-MAD relaxed 480 starts of that atom, on the face and under it, and found 159 minima that leave the other atoms on their sites. DFT relaxed the lowest few of each zone, and also started in up to three shallow holes where PET-MAD has no minimum. A zone's state is the lowest that ended there. Any structure in which whole planes of the film had slid was set aside, even if lower, since these values are for the unfaulted film. PET-MAD then tried 96 bands between near minima, and 48 pushes of the atom. A top is the highest saddle that DFT converged on the lowest route that was found between two states, and was followed down on both sides. A route may begin at any site on the face whose depth is less than −0.8 Å, since moves along the face are taken to be easier. A lower state or route may exist, and a hop this near the face needn't have the bulk's barrier. Last, as a test, each buried state with a film atom over 0.6 Å off its clean site was shaken at random, by about 0.08 Å an atom, and relaxed again. One such shake can miss an unstable state.", "known_errors": ["Our check against measurements, mostly quoted ones, had only lone atoms in pure metals, with no halogen and only two on a lattice site. It added the interstitials' zero-point energies. For the deepest H's energy against the enthalpy of solution in the bulk, in 14 cases (H), rev-vdW-DF2 was off by a mean 0.11 eV (24% of their mean size), and by 21% in the changes between them, which met our mark. The first figure is 42% in RPBE, 52% in BEEF-vdW and 23% in r²SCAN+rVV10. For the face's state against the deepest, beside the enthalpy of segregation, in 15 cases (C, S, Si and H), rev-vdW-DF2 was off by a mean 0.29 eV (23% of their mean size), and by 56% in the changes between them, which missed our mark. The first figure is 25% in RPBE, 25% in BEEF-vdW and 30% in r²SCAN+rVV10. Those on a lattice site were off by 0.70 eV (50%) and 0.75 eV (79%), against measurements that we had marked beforehand as weak.", "For the barriers against measured ones, most of which are of diffusion in the bulk and were set beside the inner hop's, in 15 cases (C, H, N and O), rev-vdW-DF2 was off by a mean 0.24 eV (18% of their mean size), and by 34% in the changes between them, which missed our mark. The first figure is 17% in RPBE, 19% in BEEF-vdW and 19% in r²SCAN+rVV10.", "In random samples, the differences between a case's states and tops moved by a mean 0.01 eV (1% of their mean size) and at most 0.10 eV, in 174 cases, with two more k-points each way in rev-vdW-DF2. Lone atoms' formation energies then moved by a mean 0.01 eV (1% of their mean size) and at most 0.14 eV, in 171 cases. The Bader charges' grid wasn't tested.", "Our DFT code, a second code with its own datasets, differed on the energies between states and tops by a mean 0.02 eV (1% of their mean size) and at most 0.14 eV, in 122 cases, and in r²SCAN+rVV10 by a mean 0.02 eV (1% of their mean size) and at most 0.15 eV, in 122 cases. It didn't repeat the formation energies.", "On lattice sites, a larger slab moved those differences in rev-vdW-DF2 by a mean 0.11 eV (13% of their mean size) and at most 0.53 eV, in 18 cases, and the formation energies by a mean 0.09 eV (5% of their mean size) and at most 0.59 eV, in 20 cases.", "Between the atoms, a larger slab moved those differences in rev-vdW-DF2 by a mean 0.08 eV (4% of their mean size) and at most 0.37 eV, in 9 cases, and the formation energies by a mean 0.05 eV (4% of their mean size) and at most 0.20 eV, in 9 cases.", "With three times the starts, on the same potential, 1 of 119 states and 1 of 15 tops were new or over 0.05 eV lower."], "states": {"on the face": {"mean_formation_energy_eV": {"from": "H2O less H2, in the gas", "rev-vdW-DF2": -1.15, "RPBE": -0.79, "BEEF-vdW": -1.06, "r²SCAN+rVV10": -1.23, "range": "0.44 eV, 42% of their mean size", "signs": "agree"}, "in_rev-vdW-DF2": {"depth_Å": -1.28, "height_over_the_clean_face's_outermost_atoms_Å": 0.75, "nearest_neighbours_Å": {"Si": [1.71, 1.72]}, "nearest_other_guest_Å": 4.54, "bader_charge_e": -1.59, "largest_move_of_a_film_atom_Å": 0.46, "strain_energy_of_the_film_without_its_guests_on_the_structures_mesh_eV": 1.54, "wavenumbers_cm-1": "207 534 584", "it_and_its_neighbours_Å": "O 0.00 0.00 0.75; Si 0.42 1.29 -0.29; Si -1.51 -0.37 0.03; O 0.00 -4.54 0.75; O 0.00 4.54 0.75; O 4.56 0.00 0.75"}}, "shallow": {"energy_over_that_on_the_face_eV": {"rev-vdW-DF2": 2.33, "RPBE": 2.53, "BEEF-vdW": 2.49, "r²SCAN+rVV10": 2.54, "range": "0.21 eV, 8% of their mean size", "signs": "agree"}, "in_rev-vdW-DF2": {"depth_Å": 0.45, "height_over_the_clean_face's_outermost_atoms_Å": -1.03, "nearest_neighbours_Å": {"Si": [1.69, 1.75], "W": [2.23]}, "nearest_other_guest_Å": 2.41, "bader_charge_e": -1.63, "largest_move_of_a_film_atom_Å": 0.77, "strain_energy_of_the_film_without_its_guests_on_the_structures_mesh_eV": 1.73, "wavenumbers_cm-1": "302 417 723", "it_and_its_neighbours_Å": "O 0.00 0.00 -1.03; Si 0.06 -1.56 -1.69; Si -0.01 1.34 0.09; W 0.03 0.86 -3.08; O 4.23 -0.08 0.74; O -0.74 0.28 1.24; O -0.42 4.52 0.76"}}, "deep": {"energy_over_that_on_the_face_eV": {"rev-vdW-DF2": 4.05, "RPBE": 4.34, "BEEF-vdW": 4.38, "r²SCAN+rVV10": 4.54, "range": "0.49 eV, 11% of their mean size", "signs": "agree"}, "in_rev-vdW-DF2": {"depth_Å": 3.01, "height_over_the_clean_face's_outermost_atoms_Å": -3.59, "nearest_neighbours_Å": {"Si": [1.81, 1.83], "W": [2.05, 2.09]}, "nearest_other_guest_Å": 4.53, "bader_charge_e": -1.6, "largest_move_of_a_film_atom_Å": 0.48, "strain_energy_of_the_film_without_its_guests_on_the_structures_mesh_eV": 2.59, "wavenumbers_cm-1": "443 483 635", "it_and_its_neighbours_Å": "O 0.00 0.00 -3.59; Si -1.27 0.15 -2.31; Si 1.22 -1.07 -4.44; W 1.30 1.46 -2.98; W -1.28 0.20 -5.23; O -3.77 0.40 0.77; O 0.77 0.48 0.85; O 0.76 4.98 0.83"}}}, "barriers": {"rates": "By transition-state theory for one atom, at kT/h over the highest in free energy of the top and the two states, with no tunnelling or count of equivalent paths. Only that atom vibrates, harmonically and as in rev-vdW-DF2, with modes under 50 cm⁻¹ raised to that. At a top it has the two modes across its own motion.", "°C": [200, 300, 400], "from the face to the shallow state": {"route": "PET-MAD's route has 3 saddles, of which DFT tried the highest 1. DFT tried the tops of 3 routes.", "inward": {"no_single_barrier_or_rate": "On PET-MAD the route passes a minimum 0.4 eV under this state, at a depth of -0.8 Å, from which it has to climb 2.9 eV. If it is that deep, it would hold the atom, and the top's height wouldn't give the time that this way takes.", "top_over_this_state_eV": {"rev-vdW-DF2": 2.59, "RPBE": 2.81, "BEEF-vdW": 2.77, "r²SCAN+rVV10": 2.89, "range": "0.30 eV, 11% of their mean size"}}, "outward": {"no_single_barrier_or_rate": "On PET-MAD the route passes a minimum 2.7 eV under this state, at a depth of -0.8 Å, from which it has to climb 0.9 eV. If it is that deep, it would hold the atom, and the top's height wouldn't give the time that this way takes.", "top_over_this_state_eV": {"rev-vdW-DF2": 0.25, "RPBE": 0.28, "BEEF-vdW": 0.28, "r²SCAN+rVV10": 0.35, "range": "0.10 eV, 34% of their mean size"}}, "top_in_rev-vdW-DF2": {"depth_Å": 0.27, "height_over_the_clean_face's_outermost_atoms_Å": -0.91, "nearest_neighbours_Å": {"Si": [1.69, 1.71]}, "nearest_other_guest_Å": 2.61, "bader_charge_e": -1.6, "largest_move_of_a_film_atom_Å": 0.93, "strain_energy_of_the_film_without_its_guests_on_the_structures_mesh_eV": 2.53, "wavenumbers_cm-1": "361 642", "it_and_its_neighbours_Å": "O 0.00 0.00 -0.91; Si -0.13 -1.54 -1.60; Si -0.60 1.14 0.22; O 4.41 -0.13 0.68; O -1.43 0.05 1.27; O -0.61 4.49 0.77"}, "minima_on_its_two_sides_in_rev-vdW-DF2": {"outer": {"is": "with a further guest on another site", "depth_Å": -0.91, "eV_against_the_top_on_the_structures_mesh": -2.31}, "inner": {"is": "shallow", "depth_Å": 0.45, "eV_against_the_top_on_the_structures_mesh": -0.24}}}, "from the shallow state to the deep state": {"route": "PET-MAD's route has 3 saddles, of which DFT tried the highest 2. DFT tried the tops of 3 routes.", "inward": {"barrier_eV": {"rev-vdW-DF2": 2.39, "RPBE": 2.52, "BEEF-vdW": 2.63, "r²SCAN+rVV10": 2.76, "range": "0.37 eV, 14% of their mean size"}, "rev-vdW-DF2_zero_point_change_to_the_top_eV": -0.02, "rev-vdW-DF2_prefactor_at_300_°C_per_s": "6.7e+12", "log10_rate_constant_per_s": {"rev-vdW-DF2": [-12.4, -8.0, -4.9], "RPBE": [-13.8, -9.1, -5.8], "BEEF-vdW": [-15.0, -10.1, -6.7], "r²SCAN+rVV10": [-16.4, -11.2, -7.6], "range": [4.0, 3.2, 2.7]}}, "outward": {"barrier_eV": {"rev-vdW-DF2": 0.68, "RPBE": 0.71, "BEEF-vdW": 0.74, "r²SCAN+rVV10": 0.76, "range": "0.08 eV, 11% of their mean size"}, "rev-vdW-DF2_zero_point_change_to_the_top_eV": -0.03, "rev-vdW-DF2_prefactor_at_300_°C_per_s": "8.7e+12", "log10_rate_constant_per_s": {"rev-vdW-DF2": [6.0, 7.3, 8.1], "RPBE": [5.6, 7.0, 7.9], "BEEF-vdW": [5.4, 6.7, 7.7], "r²SCAN+rVV10": [5.1, 6.5, 7.5], "range": [0.9, 0.8, 0.6]}}, "top_in_rev-vdW-DF2": {"depth_Å": 2.35, "height_over_the_clean_face's_outermost_atoms_Å": -3.08, "nearest_neighbours_Å": {"Si": [1.82, 1.83], "W": [1.98]}, "nearest_other_guest_Å": 3.43, "bader_charge_e": -1.51, "largest_move_of_a_film_atom_Å": 0.84, "strain_energy_of_the_film_without_its_guests_on_the_structures_mesh_eV": 3.22, "wavenumbers_cm-1": "421 626", "it_and_its_neighbours_Å": "O 0.00 0.00 -3.08; Si -1.64 0.30 -2.35; Si 0.79 -0.89 -4.47; W 0.86 1.78 -3.14; O -4.17 0.63 0.77; O 0.49 0.33 0.31; O 0.19 5.21 0.87"}, "minima_on_its_two_sides_in_rev-vdW-DF2": {"outer": {"is": "shallow", "depth_Å": 1.41, "eV_against_the_top_on_the_structures_mesh": -1.83}, "inner": {"is": "deep", "depth_Å": 2.94, "eV_against_the_top_on_the_structures_mesh": -0.5}}}}, "doubts": ["Some of these results are doubtful; see the notes after them."], "notes_on_the_results": {"doubts": ["The top before the shallow state isn't on PET-MAD's lowest route, which gave none in DFT, so it may be too high. Its highest saddle lay under one of the two states.", "The top before the shallow state is mainly a motion of other atoms than the one that goes in, so its prefactors are rough.", "The top before the deep state may be too high, as another route couldn't be settled in DFT. Its proposed saddle didn't converge."]}, "run_times": ["rev-vdW-DF2 single points on a crystal at several volumes in VASP (3 atoms): 327 s on 16 vCPUs (Intel Xeon).", "RPBE single points on a crystal at several volumes in VASP (3 atoms): 76 s on 16 vCPUs (Intel Xeon).", "BEEF-vdW single points on a crystal at several volumes in VASP (3 atoms): 552 s on 16 vCPUs (AMD EPYC).", "r²SCAN+rVV10 single points on a crystal at several volumes in VASP (3 atoms): 250 s on 16 vCPUs (AMD EPYC).", "a search with the learned potential PET-MAD, 9 runs (68 to 72 atoms): 18 to 6,498 s each on 16 vCPUs (AMD EPYC, Intel Xeon).", "rev-vdW-DF2 relaxation of a slab in VASP, with the learned potential PET-MAD choosing the steps, 21 runs (68 to 72 atoms): 441 to 1,073 s each on 16 vCPUs (AMD EPYC, Intel Xeon).", "rev-vdW-DF2 single point on a slab in VASP, with Bader's charges by critic2, 10 runs (68 to 72 atoms): 570 to 1,044 s each on 16 vCPUs (AMD EPYC, Intel Xeon).", "RPBE, BEEF-vdW and r²SCAN+rVV10 single points on a slab in VASP, 6 runs (68 to 72 atoms): 2,458 to 6,312 s each on 16 vCPUs (AMD EPYC, Intel Xeon).", "rev-vdW-DF2 test for spin in VASP (68 atoms): 1,015 s on 16 vCPUs (AMD EPYC).", "rev-vdW-DF2 test for spin, force constants of a guest, and single point without it in VASP, 5 runs (72 atoms): 1,421 to 2,160 s each on 16 vCPUs (AMD EPYC).", "rev-vdW-DF2 search for a saddle in VASP, with the learned potential PET-MAD choosing the steps, 15 runs (72 atoms): 732 to 2,122 s each on 16 vCPUs (AMD EPYC, Intel Xeon).", "rev-vdW-DF2 relaxations from a saddle's two sides in VASP, with the learned potential PET-MAD choosing the steps, 4 runs (72 atoms): 1,785 to 3,792 s each on 16 vCPUs (AMD EPYC).", "rev-vdW-DF2 band between two minima in VASP, with the learned potential PET-MAD choosing the steps (72 atoms): 10,930 s on 32 vCPUs (AMD EPYC).", "rev-vdW-DF2 relaxation of a molecule, and its single points in four functionals, in VASP, 2 runs (2 to 3 atoms): 132 to 209 s each on 16 vCPUs (AMD EPYC)."]}